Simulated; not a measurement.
{"formula": "Co3(PO4)2·8H2O", "space_group": "C2/m", "property": "band gap and magnetic moments under pressure", "method": {"name": "r²SCAN+U+rVV10 (U = 2.3 eV on Co), from cells of slightly less and more volume with the shape and atoms relaxed, at 0 K", "program": "dft", "known_error": "In our tests of r²SCAN on nine mostly stiff crystals without moments, the gap's dE/d ln V was on average 1.0 eV from the measured one and its dE/dP 7 meV per GPa, though a soft crystal's error per GPa can be many times that, and those tests say nothing of a magnet's slopes."}, "notes": ["Its molecules, chains or layers are only weakly bound to one another, so the modulus, and any slope per GPa, is rough.", "The remaining notes are on the crystal's structure and ground state.", "In our tests on oxides, the gap in r²SCAN with a U missed measured ones by 0.5 eV on average, and was about as often too wide as too narrow.", "r²SCAN+U+rVV10 can choose the wrong magnetic order, or give one to a crystal that really has none."], "caution": "Some of these results are doubtful; see the notes after them.", "values": {"gap_slope_with_pressure_meV_per_GPa": -22.1, "gap_slope_with_log_volume_eV": 1.09, "least_direct_gap_slope_with_log_volume_eV": 0.45, "log_moment_slope_with_log_volume": 0.0, "hydrostatic_bulk_modulus_GPa": 49.2}, "structure": {"cell": {"a": 9.972, "b": 12.962, "c": 4.669, "beta": 104.98}, "sites": [["Co", "2a", 0, 0, 0], ["Co", "4g", 0, 0.3875, 0], ["H", "8j", 0.0343, 0.2145, 0.2795], ["H", "8j", 0.1278, 0.0825, 0.6379], ["H", "8j", 0.1269, 0.2992, 0.4846], ["H", "8j", 0.1905, 0.1299, 0.9549], ["P", "4i", 0.3138, 0, 0.3839], ["O", "4i", 0.156, 0, 0.3765], ["O", "4i", 0.3927, 0, 0.7141], ["O", "8j", 0.1017, 0.1169, 0.8054], ["O", "8j", 0.1009, 0.2702, 0.2833], ["O", "8j", 0.156, 0.4002, 0.7681]], "relaxed_in": "r²SCAN+U+rVV10 (U = 2.3 eV on Co)", "starting_structure": "a calculated one from the Materials Project"}, "ground_state": {"method": "r²SCAN+U+rVV10", "program": "dft", "energy_above_hull_meV_per_atom": 0, "band_gap_eV": 3.11, "magnetic_order": "ferrimagnetic", "kind_of_order_is_decided_in_this_method": false}, "notes_on_the_results": {"notes": ["With 2% less and more volume (steps of 0.02 in ln V), and the shape and atoms relaxed, in the same magnetic order, the pressure changes by +1.04 and −0.92 GPa, which is a bulk modulus of 49.2 GPa. Each 1% of volume changes a by 0.26%, b by 0.61% and c by 0.15%, and the angles too.", "The r²SCAN+U+rVV10 gap changes by −22 meV when squeezed and by +22 meV when stretched, so dE/d ln V is 1.09 eV and dE/dP is −22.1 meV per GPa.", "The least direct gap changes by −9 meV when squeezed and by +8 meV when stretched, so its dE/d ln V is 0.45 eV and its dE/dP is −9.1 meV per GPa.", "The integral of the spin density's size, which is 0.25 μB per atom, changes by 0.00% when squeezed and by 0.00% when stretched, so d ln m/d ln V is 0.00. The net moment doesn't change.", "A slope of under 1 eV in the volume is within the method's error, so even its sign is unsure.", "The remaining notes are on the crystal's structure and ground state.", "The magnetic order is undecided, since the lowest states are too close to rank with confidence.", "The gap depends on the order: in r²SCAN+U+rVV10 and on the same k-points, another state, with opposed spins and no net moment, has a gap that is 0.11 eV wider."]}, "run_times": {"this_property": ["r²SCAN+U+rVV10 relaxation in a fixed cell, 7 runs (37 atoms, 144 k-points, spin-polarised): from 38 s (2 steps) to 1.7 min (7 steps) on 16 vCPUs (AMD EPYC), summing to 9.1 min.", "r²SCAN+U+rVV10 single point with band energies, 3 runs (37 atoms, 144 k-points, spin-polarised): from 31 s (bands at 53 k-points) to 57 s (bands at 56 k-points) on 16 vCPUs (AMD EPYC), summing to 2.1 min.", "Together these used 3.0 vCPU-hours."]}}